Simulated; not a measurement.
{"formula": "Pd2NiAl", "space_group": "Fm-3m", "property": "Bader charges", "method": {"name": "r²SCAN, with Bader's analysis of the density", "program": "our DFT code", "known_error": "In our tests on over 100 crystals, our DFT code's and VASP's mean charges of an element differed by 0.01 e in the median, and by about 0.3 e at most, in perchlorates, where our DFT code's match a calculation with all the electrons."}, "notes": ["A Bader charge is not an oxidation state: in a salt it's usually smaller, and in an alloy it also counts how the atoms share the space.", "Our own script averages the atoms' charges, and gives any maximum of the density on a bond between two like atoms of a non-metal or metalloid to those atoms.", "Electrons between the atoms, as in an electride, count as an atom's unless the density has a maximum there."], "caution": "The crystal's structure or ground state is in some doubt; see the notes after the results.", "structure": {"cell": {"a": 5.977}, "sites": [["Pd", "8c", 0.25, 0.25, 0.25], ["Ni", "4a", 0, 0, 0], ["Al", "4b", 0.5, 0.5, 0.5]], "relaxed_in": "r²SCAN", "starting_structure": "a calculated one from the Alexandria database"}, "values": {"mean_charges_e": {"Pd": -1.01, "Ni": 0.12, "Al": 1.9}, "mean_basin_volumes_Å3": {"Pd": 18.1, "Ni": 11.1, "Al": 6.1}}, "ground_state": {"method": "r²SCAN", "program": "our DFT code", "energy_above_hull_meV_per_atom": 91, "magnetic_order": "antiferromagnetic", "kind_of_order_is_decided_in_this_method": false}, "notes_on_the_results": {"notes": ["The remaining notes are on the crystal's structure and ground state.", "The magnetic order is undecided, since the lowest states are too close to rank with confidence. DFT often gives a metal weak moments that the real one lacks, so this one's may not be real."]}, "run_times": {"this_property": ["Our DFT code, r²SCAN single point with Bader charges (8 atoms, 2,048 k-points, spin-polarised): 51 s on 16 vCPUs (Intel Xeon)."]}}